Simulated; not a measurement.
{"formula": "NaS2", "space_group": "I-42d", "property": "piezoelectric response", "method": {"name": "r²SCAN, from the Berry phases and stresses of strained cells, the Born charges and the vibrations at Γ, at 0 K", "program": "dft", "known_error": "In our tests of r²SCAN on three crystals like wurtzite, d₃₃ was 2 to 20% from the measured one, and a soft crystal's coefficients, or those whose electrons' and atoms' parts largely cancel, can be much further off."}, "notes": ["The coefficients are the independent ones of one domain, in Voigt's notation, with x along a and y in the plane of a and b. e is for a held strain, and d for a free crystal. Both change sign in the inverted crystal.", "The remaining notes are on the crystal's structure and ground state.", "The gap in r²SCAN is typically 20 to 30% too narrow, by our tests."], "caution": "Some of these results are doubtful; see the notes after them.", "structure": {"cell": {"a": 9.622, "c": 11.714}, "sites": [["Na", "8c", 0, 0, 0.1747], ["Na", "8d", 0.2708, 0.25, 0.125], ["S", "16e", 0.0325, 0.2531, 0.2968], ["S", "16e", 0.1171, 0.6468, 0.6483]], "relaxed_in": "r²SCAN", "starting_structure": "a measured one from the Crystallography Open Database"}, "values": {"largest_longitudinal_e_C_per_m2": 0.04, "largest_longitudinal_d_pC_per_N": null, "largest_shear_d_pC_per_N": 4.8, "size_of_hydrostatic_d_pC_per_N": 0.0, "largest_longitudinal_g_mV_m_per_N": null, "largest_thickness_coupling_k2_percent": 0.1, "largest_shear_thickness_coupling_k2_percent": 0.2, "largest_clamped_film_e31f_C_per_m2": 0.06, "largest_harvesting_figure_GPa": 0.04, "e_C_per_m2": {"e14": 0.03, "e36": 0.05}, "d_pC_per_N": null, "elastic_constants_GPa": {"C11": 37.4, "C12": 17.0, "C13": 15.7, "C33": 33.5, "C44": 9.1, "C66": 10.2}}, "ground_state": {"method": "r²SCAN", "program": "dft", "energy_above_hull_meV_per_atom": 0, "magnetic_order": "none"}, "notes_on_the_results": {"notes": ["Strain coefficients, for a free crystal, as calculated but too unsure to count: d₁₄ = 3.5 and d₃₆ = 4.8 pC/N.", "The longitudinal e is largest in size along (x, y, z) = (0.58, 0.58, 0.58), at +0.04 C/m². Of that, −0.18 comes from the electrons with the atoms held, and +0.22 from the atoms' shifts.", "A plate's most nearly longitudinal thickness vibration has a coupling k² of up to 0.1%, with the plate's normal along (x, y, z) = (0.57, 0.57, 0.59). Along it, the static permittivity with the cell held is 8.2, and the stiffness against stretching is 35 GPa. A shear thickness vibration's k² is up to 0.2%, with the normal along (x, y, z) = (0.70, 0.00, 0.71). Its motion is along (x, y, z) = (0.00, 1.00, 0.00), with an e of 0.04 C/m² in size and a stiffness at zero field of 9.7 GPa. The static permittivity along that normal is 8.4.", "In a film that its substrate holds in the plane, the transverse coefficient e₃₁,f, which is the charge on its faces for a stretch in the plane, is up to 0.06 C/m² in size, with the film's normal along (x, y, z) = (0.41, 0.41, 0.82). With that normal, e₃₁,f is −0.06 C/m² for a stretch along (x, y, z) = (0.71, −0.71, 0.00), against −0.01 for one across that. Of the −0.06, +0.13 comes from the electrons with the atoms held, and −0.19 from the atoms' shifts, to which the vibration at 133 cm⁻¹ (81% Na and 19% S, by kinetic energy) gives −0.13. The harvesting figure e₃₁,f²/ε is under 0.1 GPa.", "The strain coefficients d are too unsure to count one by one, since together they would change by more than a quarter with C₁₁, C₂₂, … C₆₆ each 1 GPa stiffer and the vibrations stiffer by their likely error. Most of that change comes from the vibrations, the lowest of which is at 44 cm⁻¹. So stiffened, the largest longitudinal d would be 1.5 pC/N and a plate's largest voltage coefficient g would be 20.9 mV m/N. The largest shear coefficient is less sensitive, and is 4.8 pC/N in size, with the field along c. The crystal isn't polar, so an equal pressure on all sides gives no polarisation.", "No total e here reaches 0.1 C/m², and two programs' values can differ by 0.02 C/m², so e and the figures that follow from it are rough.", "Those oversensitive figures came out as follows: the largest longitudinal d 2.3 pC/N and a plate's largest g 31.5 mV m/N."]}, "run_times": {"this_property": ["r²SCAN DFPT Γ-point phonons, permittivity and Born charges with their ground state (24 atoms, 3×3×3 k-mesh, further k-points of its own for the field's response): 56 s on 16 vCPUs (Intel Xeon).", "r²SCAN single point with Berry-phase polarisation, 5 runs (24 atoms, 3×3×3 k-mesh): 29 to 61 s each on 4 vCPUs (Intel Xeon), summing to 3.7 min.", "Together these used 30 vCPU-minutes."]}}